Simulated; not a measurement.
{"formula": "C22H40N2O4", "space_group": "P-1", "property": "effective masses", "method": {"name": "r²SCAN+rVV10 without spin–orbit coupling or phonons, as the bare bands' conductivity masses, averaged over each edge's carriers at 300 K", "program": "The DFT code and BoltzTraP2 26.3.1"}, "notes": ["A carrier's mass is the harmonic mean over directions.", "The distance to the next band is the least at one k-point, among the states within 0.1 eV of the edge.", "A density-of-states mass gives the effective density of states at 300 K, and can lie under the conductivity mass where a band isn't parabolic.", "Values are capped at 50 mₑ. A heavier mass is only rough, and the interpolation's noise can make it far too light.", "Coordinates of k are in the reciprocal axes of the conventional cell.", "The remaining notes are on the crystal's structure and ground state.", "In a crystal of molecules, the gap in r²SCAN+rVV10 was typically 35 to 45% narrower than by G₀W₀ in our tests."], "values": {"electron_mass_mₑ": 8.5, "electron_masses_by_direction_mₑ": {"along a": 2.9, "at 4° from the normal to the ac plane": "over 50", "normal to the ab plane": "over 50"}, "electron_density_of_states_mass_mₑ": 8.7, "effective_density_of_conduction_states_at_300_K_per_cm3": 6.5e+20, "conduction_bottom_at": "zone-boundary point k = (0, 0.5, −0.5)", "distance_to_the_next_conduction_band_eV": 0.98, "hole_mass_mₑ": 32, "hole_masses_by_direction_mₑ": {"at 14° from b": 12, "at 17° from the normal to the bc plane": "over 50", "normal to the ab plane": "over 50"}, "hole_density_of_states_mass_mₑ": 16, "effective_density_of_valence_states_at_300_K_per_cm3": 1.6e+21, "valence_top_at": "zone-boundary point k = (0.5, 0, 0)", "distance_to_the_next_valence_band_eV": 0.02}, "structure": {"cell": {"a": 5.402, "b": 6.75, "c": 15.539, "alpha": 92.29, "beta": 82.11, "gamma": 75.71}, "sites": [["C", "2i", 0.0328, 0.5154, 0.1442], ["C", "2i", 0.1698, 0.7561, 0.5581], ["C", "2i", 0.1796, 0.5363, 0.5792], ["C", "2i", 0.2175, 0.1829, 0.2118], ["C", "2i", 0.2278, 0.4018, 0.1968], ["C", "2i", 0.3356, 0.9008, 0.9725], ["C", "2i", 0.3676, 0.4527, 0.6416], ["C", "2i", 0.3744, 0.2318, 0.6604], ["C", "2i", 0.4244, 0.0811, 0.2648], ["C", "2i", 0.4302, 0.8591, 0.2806], ["C", "2i", 0.4666, 0.197, 0.9838], ["H", "2i", -0.0143, 0.5253, 0.6067], ["H", "2i", 0.0261, 0.1818, 0.2454], ["H", "2i", 0.0373, 0.8077, 0.5115], ["H", "2i", 0.084, 0.223, 0.9022], ["H", "2i", 0.1061, 0.862, 0.6165], ["H", "2i", 0.1992, 0.4932, 0.2589], ["H", "2i", 0.1814, 0.2227, 0.6902], ["H", "2i", 0.2048, 0.8196, 0.949], ["H", "2i", 0.2323, 0.4361, 0.5188], ["H", "2i", 0.2401, 0.0942, 0.1494], ["H", "2i", 0.2371, 0.8497, 0.3102], ["H", "2i", 0.3179, 0.55, 0.7028], ["H", "2i", 0.3604, 0.7707, 0.5296], ["H", "2i", 0.3943, 0.1701, 0.3278], ["H", "2i", 0.4199, 0.4082, 0.1652], ["H", "2i", 0.3851, 0.9114, 0.7682], ["H", "2i", 0.4184, 0.1363, 0.5986], ["H", "2i", 0.4365, 0.3561, 0.9691], ["H", "2i", 0.4377, 0.5389, 0.3866], ["H", "2i", 0.4735, 0.7668, 0.2182], ["O", "2i", 0.0538, 0.7044, 0.1328], ["O", "2i", 0.1284, 0.5558, 0.885], ["N", "2i", 0.3036, 0.0976, 0.9566]], "relaxed_in": "r²SCAN+rVV10", "starting_structure": "a measured one from the Crystallography Open Database"}, "ground_state": {"method": "r²SCAN+rVV10", "program": "dft", "energy_above_hull_meV_per_atom": 91, "magnetic_order": "none"}, "notes_on_the_results": {"notes": ["Electrons, whose edge lies at the zone-boundary point k = (0, 0.5, −0.5): 2.85 mₑ along a, 770 at 4° from the normal to the ac plane and over 100000 normal to the ab plane, with a harmonic mean of 8.53. Their density-of-states mass, with all bands and valleys, is 8.75 mₑ. At the edge's own wavevector, the next band lies 1.29 eV higher. Among the states within 0.1 eV of the edge, that vertical distance falls to about 0.98 eV.", "Holes, whose edge lies at the zone-boundary point k = (0.5, 0, 0): 12.0 mₑ at 14° from b, 110 at 17° from the normal to the bc plane and 9000 normal to the ab plane, with a harmonic mean of 32.5. Their density-of-states mass, with all bands and valleys, is 16.0 mₑ. At the edge's own wavevector, the next band lies 0.08 eV lower. Among the states within 0.1 eV of the edge, that vertical distance falls to about 0.02 eV.", "The remaining notes are on the crystal's structure and ground state.", "Its volume ends 9% smaller than in the measured structure from which it began. The calculation leaves out thermal and zero-point expansion."], "on_the_method": {"known_error": "We have no test on crystals of molecules or on bands as narrow as its electrons' and holes', whose masses depend strongly on the functional, and whose real carriers often hop as small polarons."}}, "run_times": {"this_property": ["r²SCAN+rVV10 single point with band energies, 5 runs (68 atoms, 24 k-points): from 11 s (bands at 1 k-point) to 67 s (bands at 320 k-points) on 16 vCPUs (Intel Xeon), summing to 3.5 min.", "BoltzTraP2, band interpolation and Boltzmann transport (68 atoms, 4 bands, 281 irreducible k-points): 3 s on 4 vCPUs (AMD EPYC).", "Together these used 56 vCPU-minutes."]}}